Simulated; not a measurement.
{"series": "Capture at the levels of Al_Zr–Ta_Hf in Hf₀.₅Zr₀.₅O₂ in hafnia's polar orthorhombic form, with Hf and Zr in alternate (001) planes", "what_changes": "the charge", "about": "These values are gathered from the members' own records, and the series may have further members that aren't given here. A pair of members is compared in the methods that have both. The methods disagree on it if two put it in opposite orders, each by more than any stated margin, and it's otherwise too close to tell if one is within that margin. Signs are counted likewise. A percentage is null where the mean size is within the margin. Agreement between methods doesn't show that they're right.", "quantities": [{"quantity": "the level above the valence band, in eV", "methods_and_checks": ["DFT, in supercells of 120 to 224 sites, with the screened hybrid HSE06, r²SCAN with 1/ε∞ of exact exchange (DD-r²SCAN), the middle-range hybrid HISS and plain r²SCAN. Each has its own band edges and its own curves, along the line between the two charges' minima. A small v is a vacancy. HSE06's levels passed their lab check, missing 55 measured ones, mostly in Si, Ge and GaN, by 0.13 eV on average (10% of the gap), while HISS's and r²SCAN's failed it. HSE06's differences within a host missed by 0.14 eV, nearly their own mean size, its only three in oxides were about 0.4 eV too shallow, and no gate oxide or silicon nitride was checked."], "members": [{"member": "(+2/+1)", "note": "Its own record has further notes. It's outside the gap in r²SCAN. The search for starts, in HSE06 or r²SCAN, met a state well under its own lowest Al_Zr–Ta_Hf(+2), at this charge or another, in which the host had rearranged further or another defect had formed. That state wasn't taken as a start. The search for starts, in HSE06 or r²SCAN, met a state well under its own lowest Al_Zr–Ta_Hf(+1), at this charge or another, in which the host had rearranged further or another defect had formed. That state wasn't taken as a start.", "HSE06": 0.43, "DD-r²SCAN": 0.83, "HISS": 0.93, "r²SCAN": -0.2}, {"member": "(+1/0)", "note": "Its own record has further notes. The search for starts, in HSE06 or r²SCAN, met a state well under its own lowest Al_Zr–Ta_Hf(+1), at this charge or another, in which the host had rearranged further or another defect had formed. That state wasn't taken as a start.", "HSE06": 0.9, "DD-r²SCAN": 1.33, "HISS": 1.47, "r²SCAN": 0.23}, {"member": "(0/-1)", "note": "Its own record has further notes.", "HSE06": 4.89, "DD-r²SCAN": 5.21, "HISS": 5.4, "r²SCAN": 4.13}, {"member": "(-1/-2)", "note": "Its own record has further notes.", "HSE06": 5.12, "DD-r²SCAN": 5.58, "HISS": 5.95, "r²SCAN": 4.29}], "agreement": {"margin": 0.03, "all methods": {"on_each_member's_sign": {"agree": 3}, "on_each_pair's_order": {"agree": 6, "disagree": 0}}, "DD-r²SCAN against HSE06": {"on_each_member's_sign": {"agree": 4, "disagree": 0}, "on_each_pair's_order": {"agree": 6, "disagree": 0}, "mean_difference": 0.403, "mean_absolute_difference_as_percent_of_the_mean_size": 14.2, "mean_absolute_difference_in_changes_between_members_as_percent_of_their_mean_size": 2.5}, "HISS against HSE06": {"on_each_member's_sign": {"agree": 4, "disagree": 0}, "on_each_pair's_order": {"agree": 6, "disagree": 0}, "mean_difference": 0.603, "mean_absolute_difference_as_percent_of_the_mean_size": 21.3, "mean_absolute_difference_in_changes_between_members_as_percent_of_their_mean_size": 5.8}, "r²SCAN against HSE06": {"on_each_member's_sign": {"agree": 3}, "on_each_pair's_order": {"agree": 6, "disagree": 0}, "mean_difference": -0.722, "mean_absolute_difference_as_percent_of_the_mean_size": 25.5, "mean_absolute_difference_in_changes_between_members_as_percent_of_their_mean_size": 3.8}}}, {"quantity": "the mean of the two charges' relaxation energies, in eV", "methods_and_checks": ["DFT, in supercells of 120 to 224 sites, with the screened hybrid HSE06, r²SCAN with 1/ε∞ of exact exchange (DD-r²SCAN), the middle-range hybrid HISS and plain r²SCAN. Each has its own band edges and its own curves, along the line between the two charges' minima. A small v is a vacancy. These missed their lab check: 20 in HSE06, mostly in GaN, were too large by 0.17 eV on average (53% of their mean), as an offset and not a factor, though changes within a host were good to 28%."], "members": [{"member": "(+2/+1)", "note": "Its own record has further notes. HSE06's, DD-r²SCAN's and r²SCAN's rest on an extended curve.", "HSE06": 1.18, "DD-r²SCAN": 1.29, "HISS": 1.42}, {"member": "(+1/0)", "note": "Its own record has further notes. HSE06's and r²SCAN's rest on an extended curve.", "HSE06": 1.42, "DD-r²SCAN": 1.48, "HISS": 1.61, "r²SCAN": 1.18}, {"member": "(0/-1)", "note": "Its own record has further notes. r²SCAN's rests on an extended curve.", "HSE06": 0.91, "DD-r²SCAN": 0.97, "HISS": 1.04, "r²SCAN": 0.78}, {"member": "(-1/-2)", "note": "Its own record has further notes. r²SCAN's rests on an extended curve.", "HSE06": 1.17, "DD-r²SCAN": 1.25, "HISS": 1.37, "r²SCAN": 0.97}]}, {"quantity": "the classical barrier to capturing an electron, in eV, where the level is in the gap and the curves give one under 2.5", "methods_and_checks": ["DFT, in supercells of 120 to 224 sites, with the screened hybrid HSE06, r²SCAN with 1/ε∞ of exact exchange (DD-r²SCAN), the middle-range hybrid HISS and plain r²SCAN. Each has its own band edges and its own curves, along the line between the two charges' minima. A small v is a vacancy. These missed their lab check: half of 16 in HSE06 were 0.12 to 2.3 eV where the measured activation energy is under 0.09, so a high one doesn't show that the real capture is slow."], "members": [{"member": "(+2/+1)", "note": "Its own record has further notes. HSE06's is over 2.5."}, {"member": "(+1/0)", "note": "Its own record has further notes."}, {"member": "(0/-1)", "note": "Its own record has further notes. DD-r²SCAN's and r²SCAN's rest on an extended curve.", "HSE06": 0.01, "DD-r²SCAN": 0.01, "HISS": 0.0, "r²SCAN": 0.07}, {"member": "(-1/-2)", "note": "Its own record has further notes.", "DD-r²SCAN": 0.08}]}, {"quantity": "the classical barrier to capturing a hole, in eV, where the level is in the gap and the curves give one under 2.5", "methods_and_checks": ["DFT, in supercells of 120 to 224 sites, with the screened hybrid HSE06, r²SCAN with 1/ε∞ of exact exchange (DD-r²SCAN), the middle-range hybrid HISS and plain r²SCAN. Each has its own band edges and its own curves, along the line between the two charges' minima. A small v is a vacancy. These missed their lab check: half of 16 in HSE06 were 0.12 to 2.3 eV where the measured activation energy is under 0.09, so a high one doesn't show that the real capture is slow."], "members": [{"member": "(+2/+1)", "note": "Its own record has further notes. DD-r²SCAN's rests on an extended curve.", "DD-r²SCAN": 0.03, "HISS": 0.04}, {"member": "(+1/0)", "note": "Its own record has further notes. HSE06's, DD-r²SCAN's and r²SCAN's rest on an extended curve.", "HSE06": 0.04, "DD-r²SCAN": 0.0, "HISS": 0.0}, {"member": "(0/-1)", "note": "Its own record has further notes. HSE06's is over 2.5."}, {"member": "(-1/-2)", "note": "Its own record has further notes. HSE06's is over 2.5."}]}]}